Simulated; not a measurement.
{"formula": "C14H6Ag2N2O10U", "space_group": "P-1", "property": "spin–orbit splittings at the band edges", "method": {"name": "r²SCAN with spin–orbit coupling", "program": "dft", "known_error": "In our tests on 11 semiconductors with no atom heavier than tellurium, r²SCAN's split-off energies were typically 5% under the measured ones (in Carrier and Wei, arXiv:cond-mat/0403409), while its gaps are usually too narrow, and its spin splittings have had only one test against measurement (Sakano et al., arXiv:1205.3005)."}, "notes": ["The bands, and so the gap, were made self-consistent with spin–orbit coupling, with no atom moved.", "The crystal has an inversion, which with time reversal keeps every level twofold, so no band's spins are split.", "Coordinates of k are in the reciprocal axes of the conventional cell.", "The remaining notes are on the crystal's structure and ground state.", "r²SCAN+rVV10 puts Cu's and Ag's filled d levels too high, so such a compound's gap is typically 0.6 to 1.1 eV too narrow, and can close.", "With spin–orbit coupling a gap in r²SCAN+rVV10 is usually too narrow, so it needn't be nearer the real one than the gap without."], "caution": "The crystal's structure or ground state is in some doubt; see the notes after the results.", "structure": {"cell": {"a": 8.402, "b": 9.216, "c": 11.75, "alpha": 72.8, "beta": 69.38, "gamma": 67.28}, "sites": [["Ag", "2i", 0.014, 0.3681, 0.2163], ["Ag", "2i", 0.1165, 0.1046, 0.4147], ["U", "2i", 0.3769, 0.2286, 0.6783], ["C", "2i", 0.0378, 0.2907, 0.943], ["C", "2i", 0.0871, 0.0336, 0.1001], ["C", "2i", 0.1444, 0.5619, 0.5079], ["C", "2i", 0.1425, 0.1219, 0.9841], ["C", "2i", 0.2031, 0.8853, 0.1364], ["C", "2i", 0.2618, 0.5035, 0.2899], ["C", "2i", 0.2751, 0.4696, 0.41], ["C", "2i", 0.2872, 0.8152, 0.5908], ["C", "2i", 0.3695, 0.8301, 0.0546], ["C", "2i", 0.4101, 0.1199, 0.152], ["C", "2i", 0.4097, 0.4333, 0.2007], ["C", "2i", 0.4116, 0.9249, 0.9393], ["C", "2i", 0.4351, 0.6676, 0.7657], ["C", "2i", 0.44, 0.7047, 0.6414], ["O", "2i", 0.0265, 0.6868, 0.4794], ["O", "2i", 0.093, 0.6339, 0.9844], ["O", "2i", 0.1019, 0.3466, 0.8286], ["O", "2i", 0.1324, 0.8517, 0.6602], ["O", "2i", 0.1736, 0.5056, 0.6144], ["O", "2i", 0.2734, 0.1203, 0.641], ["O", "2i", 0.2894, 0.2372, 0.1175], ["O", "2i", 0.329, 0.8635, 0.4739], ["O", "2i", 0.397, 0.0307, 0.2587], ["O", "2i", 0.4835, 0.3313, 0.7183], ["N", "2i", 0.2996, 0.0675, 0.9036], ["N", "2i", 0.4168, 0.3602, 0.445], ["H", "2i", 0.0409, 0.916, 0.8377], ["H", "2i", 0.1392, 0.5863, 0.2681], ["H", "2i", 0.166, 0.8178, 0.2289], ["H", "2i", 0.3122, 0.7152, 0.8336], ["H", "2i", 0.4035, 0.4594, 0.1059], ["H", "2i", 0.4692, 0.7189, 0.0795]], "relaxed_in": "r²SCAN+rVV10", "starting_structure": "a measured one from the Crystallography Open Database"}, "values": {"r²SCAN_gap_without_the_coupling_eV": 1.74, "r²SCAN_gap_with_the_coupling_eV": 1.5, "valence_top_at": "zone-boundary point k = (0.5, 0.5, 0)", "conduction_bottom_at": "near k = (0, 0.5, 0.17)", "valence_spin_splitting_meV": 0, "valence_spin_splitting_coefficient_α_eV_Å": 0, "conduction_spin_splitting_meV": 0, "conduction_spin_splitting_coefficient_α_eV_Å": 0}, "ground_state": {"method": "r²SCAN+rVV10", "program": "dft", "energy_above_hull_meV_per_atom": 204, "magnetic_order": "none"}, "notes_on_the_results": {"notes": ["Without the coupling, neither edge is a threefold level that lies clear of the other bands, so no split-off energy is given.", "The remaining notes are on the crystal's structure and ground state.", "The ground state's band edges weren't searched for again with spin–orbit coupling, so its gap with that may be too wide."]}, "run_times": {"this_property": ["r²SCAN single point, 2 runs (70 atoms): 14 s (12 k-points) and 39 s (60 k-points) on 16 vCPUs (AMD EPYC).", "r²SCAN single point with band energies, 2 runs (70 atoms, 12 k-points): 30 s (bands at 30 k-points) and 45 s (bands at 70 k-points) on 16 vCPUs (AMD EPYC).", "r²SCAN+SOC single point with band energies (70 atoms, 12 k-points, with a search for the band edges over many further k-points): 61 s on 16 vCPUs (AMD EPYC).", "Together these used 50 vCPU-minutes."]}}